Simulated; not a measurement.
{"formula": "MgV2O2F6", "space_group": "P1", "property": "Bader charges", "method": {"name": "r²SCAN+U (U = 1 eV on V), with Bader's analysis of the density", "program": "our DFT code", "known_error": "In our tests on over 100 crystals, our DFT code's and VASP's mean charges of an element differed by 0.01 e in the median, and by about 0.3 e at most, in perchlorates, where our DFT code's match a calculation with all the electrons."}, "notes": ["Sites are numbered by element in the order of the structure's list, and are given only where an element's atoms differ by 0.05 e or more.", "A Bader charge is not an oxidation state: in a salt it's usually smaller, and in an alloy it also counts how the atoms share the space.", "Our own script averages the atoms' charges, and gives any maximum of the density on a bond between two like atoms of a non-metal or metalloid to those atoms.", "The remaining notes are on the crystal's structure and ground state.", "In our tests on five chlorides and bromides, the gap in r²SCAN with a U was up to 1.5 eV too narrow. We have tested no fluoride, whose gap may be several eV too narrow.", "r²SCAN+U can choose the wrong magnetic order, or give one to a crystal that really has none.", "A U can give moments to a compound with one d electron that really has none, as it does the metal SrVO₃, and VO₂, whose ions really pair."], "caution": "The crystal's structure or ground state is in some doubt; see the notes after the results.", "structure": {"cell": {"a": 5.279, "b": 5.279, "c": 5.955, "alpha": 90.31, "beta": 64.75, "gamma": 88.13}, "sites": [["Mg", "1a", 0, 0, 0], ["V", "1a", 0.4322, 0.2797, 0.5536], ["V", "1a", 0.9186, 0.7265, 0.5587], ["O", "1a", 0.2083, 0.4686, 0.5047], ["O", "1a", 0.6855, 0.539, 0.5432], ["F", "1a", 0.1111, 0.8315, 0.2264], ["F", "1a", 0.218, 0.9677, 0.6163], ["F", "1a", 0.2441, 0.2865, 0.9076], ["F", "1a", 0.6629, 0.1695, 0.2228], ["F", "1a", 0.7104, 0.0454, 0.6263], ["F", "1a", 0.826, 0.7271, 0.9045]], "relaxed_in": "r²SCAN+U (U = 1 eV on V)", "starting_structure": "a calculated one from the Materials Project"}, "values": {"mean_charges_e": {"Mg": 1.8, "V": 2.3, "O": -0.91, "F": -0.76}, "charges_of_unlike_sites_e": {"F1": -0.77, "F2": -0.79, "F3": -0.76, "F4": -0.77, "F5": -0.74, "F6": -0.76}, "mean_basin_volumes_Å3": {"Mg": 5.0, "V": 7.0, "O": 15.8, "F": 16.0}}, "ground_state": {"method": "r²SCAN+U", "program": "our DFT code", "energy_above_hull_meV_per_atom": 63, "magnetic_order": "ferromagnetic", "kind_of_order_is_decided_in_this_method": false}, "notes_on_the_results": {"notes": ["The basins leave out 2% of the cell, where the density is under 0.001 electrons per bohr³.", "The remaining notes are on the crystal's structure and ground state.", "The magnetic order is undecided, since the lowest states are too close to rank with confidence."]}, "run_times": {"this_property": ["Our DFT code, r²SCAN+U single point with Bader charges (11 atoms, 384 k-points, spin-polarised): 70 s on 16 vCPUs (AMD EPYC)."]}}